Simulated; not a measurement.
{"formula": "Cu4Ge3SiO12", "space_group": "Pmm2", "property": "dielectric response", "method": {"name": "r²SCAN+rVV10 finite displacements for the vibrations and the Born charges, by forces and Berry phases, and HSE06 perturbation theory for the electronic permittivity, at 0 K, in its magnetic order", "program": "dft", "known_error": "In our tests of this method on magnetic insulators in which HSE06 gave a value, most of them with a U, the electronic permittivity was typically 5% from the measured one (12 crystals, whose mean errors reached 10%), and the static one typically 7% (15, many measured at room temperature, whose mean errors reached 21%), but no tested crystal was made of layers or chains."}, "notes": ["The indices and the reflectance, at normal incidence, hold well below the gap and above the vibrations, and the polarisability is by Clausius and Mossotti's relation. A single permittivity is a mean over directions, and the single index and the reflectance follow from the mean electronic permittivity. The principal indices are listed lowest first, and the birefringence is their spread.", "Tensors have x along a and y in the plane of a and b, and a Born tensor is that of the atom at its site's listed position, with a row for each direction of the field. An element's sites are numbered in the structure's order.", "The listed frequencies are harmonic, at Γ and transverse, with each degenerate set given once. Stability away from Γ wasn't calculated.", "The static permittivity is for a cell that keeps its shape, so it leaves out any part from a piezoelectric strain.", "The remaining notes are on the crystal's structure and ground state.", "Without a U, the gap in r²SCAN+rVV10 of a compound with moments on an open d shell can be several times too narrow.", "r²SCAN+rVV10 can choose the wrong magnetic order, or give one to a crystal that really has none."], "caution": "Some of these results are doubtful; see the notes after them.", "values": {"static_permittivity": 6.5, "electronic_permittivity": 3.37, "ionic_permittivity": 3.12, "refractive_index": 1.84, "principal_refractive_indices": [1.789, 1.789, 1.93], "birefringence": 0.141, "reflectance_below_the_gap": 0.087, "electronic_polarisability_Å3_per_formula_unit": 24.4, "static_permittivity_tensor": [[6.42, 0, 0], [0, 7.23, 0], [0, 0, 5.85]], "electronic_permittivity_tensor": [[3.72, 0, 0], [0, 3.2, 0], [0, 0, 3.2]], "born_charges_e": [{"site": "Cu1", "mean": 1.85, "tensor": [[2.38, 0, 0], [0, 1.36, -0.5], [0, -0.02, 1.8]]}, {"site": "Cu2", "mean": 1.87, "tensor": [[2.38, 0, 0], [0, 1.48, 0.51], [0, 0.09, 1.75]]}, {"site": "Ge1", "mean": 3.35, "tensor": [[3.56, 0, 0], [0, 3.57, 0], [0, 0, 2.93]]}, {"site": "Ge2", "mean": 3.35, "tensor": [[3.56, 0, 0], [0, 3.57, 0.02], [0, 0.01, 2.92]]}, {"site": "Si", "mean": 3.56, "tensor": [[3.54, 0, 0], [0, 4.24, 0], [0, 0, 2.89]]}, {"site": "O1", "mean": -1.87, "tensor": [[-2.56, 0, 0], [0, -1.37, 0], [0, 0, -1.69]]}, {"site": "O2", "mean": -1.96, "tensor": [[-2.62, 0, 0], [0, -1.59, 0], [0, 0, -1.67]]}, {"site": "O3", "mean": -1.87, "tensor": [[-2.56, 0, 0], [0, -1.37, 0], [0, 0.01, -1.69]]}, {"site": "O4", "mean": -1.66, "tensor": [[-1.69, 0, 0], [0, -1.78, 0.72], [0, 0.41, -1.52]]}, {"site": "O5", "mean": -1.66, "tensor": [[-1.69, 0, 0], [0, -1.8, 0.72], [0, 0.4, -1.51]]}, {"site": "O6", "mean": -1.66, "tensor": [[-1.69, 0, 0], [0, -1.79, -0.7], [0, -0.42, -1.49]]}, {"site": "O7", "mean": -1.75, "tensor": [[-1.65, 0, 0], [0, -2.11, -0.84], [0, -0.5, -1.5]]}], "infrared_active_frequencies_cm-1": [37, 41, 55, 56, 66, 66, 115, 116, 132, 152, 177, 184, 200, 206, 219, 225, 232, 238, 285, 290, 304, 316, 321, 324, 324, 370, 376, 407, 410, 415, 436, 537, 550, 556, 600, 603, 606, 678, 717, 720, 766, 814, 824, 832, 836, 852, 856, 954, 1023], "permittivity_that_each_adds": [0.0, 0.0, 0.0, 0.01, 0.0, 0.0, 0.0, 0.01, 0.12, 0.07, 0.0, 0.01, 0.01, 0.53, 0.01, 0.0, 0.01, 0.0, 0.23, 0.09, 0.06, 0.11, 0.2, 0.01, 0.06, 0.04, 0.16, 0.0, 0.0, 0.0, 0.01, 0.26, 0.02, 0.3, 0.0, 0.0, 0.1, 0.03, 0.07, 0.09, 0.25, 0.08, 0.0, 0.01, 0.07, 0.0, 0.0, 0.03, 0.04], "other_optical_frequencies_cm-1": [58, 103, 146, 395, 413, 533, 540, 717], "highest_polar_longitudinal_frequency_cm-1": 1054}, "structure": {"cell": {"a": 2.917, "b": 16.569, "c": 4.795}, "sites": [["Cu", "2g", 0, 0.1254, 0], ["Cu", "2g", 0, 0.3768, 0.0041], ["Ge", "1c", 0.5, 0, 0.4341], ["Ge", "2h", 0.5, 0.2514, 0.5687], ["Si", "1d", 0.5, 0.5, 0.4133], ["O", "1a", 0, 0, 0.6448], ["O", "1b", 0, 0.5, 0.5857], ["O", "2g", 0, 0.252, 0.3577], ["O", "2h", 0.5, 0.0858, 0.2228], ["O", "2h", 0.5, 0.165, 0.777], ["O", "2h", 0.5, 0.3365, 0.7823], ["O", "2h", 0.5, 0.4193, 0.2214]], "relaxed_in": "r²SCAN+rVV10", "starting_structure": "a calculated one from the Materials Project"}, "ground_state": {"method": "r²SCAN+rVV10", "program": "dft", "energy_above_hull_meV_per_atom": 64, "magnetic_order": "antiferromagnetic"}, "notes_on_the_results": {"notes": ["Those differ slightly, which adds to the error of any difference between the runs, and can by itself fail a check.", "Perturbation theory here doesn't take r²SCAN with spin, so the electronic permittivity is HSE06's, on the same structure. The field's k-mesh was a little too coarse. So HSE06's response is corrected by half of the change that PBEsol+U shows from that mesh to a converged one, since HSE06's electronic permittivity changed by about that share in our tests. Uncorrected, the mean electronic permittivity is 3.37.", "Light that passes straight through the layers has indices of 1.789 and 1.930, which differ by 0.141.", "For a field straight across the layers the static permittivity is 5.85. Of the 3.12 that the ions add to the mean permittivity, 0.53 comes from the vibration at 206 cm⁻¹ (kinetic energy 57% O and 38% Cu), 0.30 from that at 556 cm⁻¹ (75% O and 20% Cu) and 0.26 from that at 537 cm⁻¹ (73% O and 26% Cu). The lowest vibration that adds 0.1 or more is at 132 cm⁻¹ (86% Cu), and adds 0.12. The polar vibrations' mean frequency, weighted by what each adds and taken over inverse squares, is 293 cm⁻¹. That leaves out those under 132 cm⁻¹, which together add only 0.02.", "The lowest optical vibration's kinetic energy is 37% Cu, 31% Ge and 29% O, and the highest one's 62% O and 37% Si.", "For comparison, the crystal was relaxed again and calculated wholly in PBEsol, with a U of 7 eV on Cu, without dispersion forces. Its volume there is 3.6% larger. Its gap on the k-mesh is then 2.15 eV. That gives a mean electronic permittivity of 3.93 and a static one of 7.34, with the lowest vibration at 21 cm⁻¹. That relaxation, and any run in PBEsol with phonons or Berry phases, count in this record's times, but not in its values."]}, "run_times": {"this_property": ["r²SCAN+rVV10 finite-difference Γ-point phonons with their ground state (40 atoms, 40 k-points, spin-polarised): 30 min on 16 vCPUs (Intel Xeon).", "r²SCAN+rVV10 single point with Berry-phase polarisation, 45 runs (40 atoms, 60 k-points, spin-polarised): 31 s to 2.6 min each on 16 vCPUs (Intel Xeon), summing to 61 min.", "HSE06 single point (40 atoms, 12 k-points, spin-polarised): 92 s on 16 vCPUs (Intel Xeon).", "HSE06 DFPT permittivity and Born charges with their ground state (40 atoms, 12 k-points, spin-polarised): 54 min on 32 vCPUs (Intel Xeon).", "PBEsol+U single point, 2 runs (40 atoms, 24 k-points, spin-polarised): 57 to 63 s each on 4 vCPUs (Intel Xeon).", "PBEsol+U single point (40 atoms, 100 k-points, spin-polarised): 47 s on 16 vCPUs (Intel Xeon).", "PBEsol+U search for the lowest filling of the orbitals (40 atoms, 9 k-points, spin-polarised, light settings): 1.9 min on 4 vCPUs (Intel Xeon).", "PBEsol+U single point with band energies, 8 runs (40 atoms, 100 k-points, spin-polarised): from 35 s (bands at 10 k-points) to 2.1 min (bands at 35 k-points) on 16 vCPUs (Intel Xeon), summing to 12 min.", "PBEsol+U DFPT permittivity and Born charges with their ground state (40 atoms, 12 k-points, spin-polarised): 7.0 min on 16 vCPUs (Intel Xeon).", "PBEsol+U DFPT permittivity and Born charges with their ground state (40 atoms, 40 k-points, further k-points of its own for the field's response, spin-polarised): 2.6 min on 16 vCPUs (Intel Xeon).", "PBEsol+U relaxation, 2 runs (40 atoms, spin-polarised): 44 s (24 k-points, 9 steps) and 77 s (100 k-points, 2 steps) on 16 vCPUs (Intel Xeon).", "PBEsol+U DFPT Γ-point phonons, permittivity and Born charges with their ground state (40 atoms, 40 k-points, further k-points of its own for the field's response, spin-polarised): 12 min on 16 vCPUs (Intel Xeon).", "Together these used 63 vCPU-hours."]}}